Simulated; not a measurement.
{"formula": "CsNbBr6", "space_group": "C2/c", "property": "spin–orbit splittings at the band edges", "method": {"name": "r²SCAN with spin–orbit coupling", "program": "dft", "known_error": "In our tests on 11 semiconductors with no atom heavier than tellurium, r²SCAN's split-off energies were typically 5% under the measured ones (in Carrier and Wei, arXiv:cond-mat/0403409), while its gaps are usually too narrow, and its spin splittings have had only one test against measurement (Sakano et al., arXiv:1205.3005)."}, "notes": ["The bands, and so the gap, were made self-consistent with spin–orbit coupling, with no atom moved.", "The crystal has an inversion, which with time reversal keeps every level twofold, so no band's spins are split.", "Coordinates of k are in the reciprocal axes of the conventional cell.", "The remaining notes are on the crystal's structure and ground state.", "The gap of a halide in r²SCAN+rVV10 is typically 25 to 35% too narrow, by our tests."], "caution": "Some of these results are doubtful; see the notes after them.", "values": {"r²SCAN_gap_without_the_coupling_eV": 1.77, "r²SCAN_gap_with_the_coupling_eV": 1.61, "valence_top_at": "Γ", "conduction_bottom_at": "zone-boundary point k = (0.5, 0.5, −0.5)", "valence_spin_splitting_meV": 0, "valence_spin_splitting_coefficient_α_eV_Å": 0, "conduction_spin_splitting_meV": 0, "conduction_spin_splitting_coefficient_α_eV_Å": 0}, "structure": {"cell": {"a": 12.639, "b": 6.553, "c": 12.782, "beta": 101.41}, "sites": [["Cs", "4e", 0, 0.0955, 0.25], ["Nb", "4c", 0.25, 0.25, 0], ["Br", "8f", 0.0762, 0.4002, 0.8956], ["Br", "8f", 0.1486, 0.0655, 0.5365], ["Br", "8f", 0.2136, 0.4148, 0.1684]], "relaxed_in": "r²SCAN+rVV10", "starting_structure": "a calculated one from the Alexandria database"}, "ground_state": {"method": "r²SCAN+rVV10", "program": "dft", "energy_above_hull_meV_per_atom": 0, "magnetic_order": "none"}, "notes_on_the_results": {"notes": ["Without the coupling, the valence edge at Γ has three levels within 57 meV. With it, the second pair of levels there lies 43 meV lower than the first, and the third 146 meV lower. The closest fit to one threefold level has a split-off energy of 116 meV. That doesn't count as a value, since without the coupling another level lies only 49 meV beyond them, and may be among those pairs.", "Without the coupling, the conduction edge isn't a threefold level that lies clear of the other bands, so it gets no split-off energy."]}, "run_times": {"this_property": ["r²SCAN single point (16 atoms, 24 k-points): 8 s on 4 vCPUs (AMD EPYC).", "r²SCAN single point (16 atoms, 72 k-points): 16 s on 16 vCPUs (Intel Xeon).", "r²SCAN single point with band energies, 2 runs (16 atoms, 24 k-points): 11 s (bands at 28 k-points) and 14 s (bands at 63 k-points) on 16 vCPUs (Intel Xeon).", "r²SCAN+SOC single point with band energies (16 atoms, 24 k-points, with a search for the band edges over many further k-points): 30 s on 16 vCPUs (Intel Xeon).", "Together these used 19 vCPU-minutes."]}}